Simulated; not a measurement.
{"formula": "ScNi5Ge2", "space_group": "Immm", "property": "plasma frequency and Fermi velocity", "method": {"name": "r²SCAN", "program": "The DFT code and BoltzTraP2 26.3.1", "known_error": "In our tests on 28 metals, its plasma frequencies missed the measured ones by 13% in the median and were mostly too high, most of all in the magnets Fe and FeSn, at 1.7 and 2.6 times the measured."}, "notes": ["BoltzTraP2 interpolated the bands from 2404 irreducible k-points. The sums over the Fermi surface are at 300 K, without spin–orbit coupling. The plasma frequency is Drude's, unscreened. All electrons are taken to have one mean free path λ, which isn't calculated. Correlations that make electrons heavier are left out."], "structure": {"cell": {"a": 3.469, "b": 6.655, "c": 9.087}, "sites": [["Sc", "2a", 0, 0, 0], ["Ni", "2d", 0.5, 0, 0.5], ["Ni", "8l", 0, 0.1897, 0.3615], ["Ge", "4j", 0.5, 0, 0.2452]], "relaxed_in": "r²SCAN", "starting_structure": "a calculated one from the Alexandria database"}, "values": {"plasma_frequency_eV": 3.07, "rms_fermi_velocity_1e5_m_per_s": 2.71, "resistivity_times_mean_free_path_1e-16_ohm_m2": 17.1, "lowest_plasma_frequency_eV": 2.9, "highest_plasma_frequency_eV": 3.18, "resistivity_times_mean_free_path_along_best_axis_1e-16_ohm_m2": 13.4, "resistivity_times_mean_free_path_along_worst_axis_1e-16_ohm_m2": 22.0}, "ground_state": {"method": "r²SCAN", "program": "dft", "energy_above_hull_meV_per_atom": 81, "magnetic_order": "none"}, "notes_on_the_results": {"notes": ["The plasma frequency is 3.18 eV along b, 3.13 along a and 2.90 along c, with a root mean square of 3.07. On their own k-mesh, these sums have 0.64 states per eV and atom at the Fermi level.", "The resistivity times λ is 13.4 × 10⁻¹⁶ Ω m² along b, 18.1 along a and 22.0 along c, with a harmonic mean of 17.1."]}, "run_times": {"this_property": ["r²SCAN single point with band energies (8 atoms, 432 k-points, bands at 120 k-points): 14 s on 4 vCPUs (AMD EPYC).", "r²SCAN single point with band energies, 7 runs (8 atoms, 432 k-points): from 8 s (bands at 335 k-points) to 28 s (bands at 320 k-points) on 16 vCPUs, summing to 2.0 min.", "BoltzTraP2, band interpolation and Boltzmann transport, 4 runs (8 atoms, 7 bands): from 3 s (120 irreducible k-points) to 32 s (2,404 irreducible k-points) on 4 vCPUs (AMD EPYC), summing to 43 s.", "Together these used 36 vCPU-minutes."]}}